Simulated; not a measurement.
{"formula": "SrNi2Ga9", "space_group": "P6/mmm", "property": "relaxed structure and formation energy", "method": {"name": "r²SCAN", "program": "dft", "known_error": "On alloys and other crystals with few anions or none in our tests, it missed measured formation enthalpies by 0.05 eV per atom and volumes by 1.5% on average. Its competing phases and elements may have used any of our builds. Put on one zero, their energies agreed within 0.13 meV per atom in nine of ten, but about one magnetic run in fifty ended in another state."}, "notes": ["A learned potential took the relaxation's first steps, and DFT finished it. No distortion of lower symmetry was looked for, except any that an order of spins or orbitals brings, so the crystal may be unstable against one.", "The hull is built from a list of measured and predicted phases of these elements, in the same method. Most of those were relaxed by a learned potential and then loosely by DFT, which in a few left the potential's cell as it was.", "In our tests the cohesive energies of 22 transition metals missed by 0.4 eV per atom on average, and a compound carries its elements' errors in proportion.", "The states at the Fermi level are averaged over about 0.1 eV.", "A label such as Ga1 counts that element's sites, in the structure's order.", "The formation energy is relative to fcc Sr (ferromagnetic in r²SCAN, unlike the real metal; the moments lower that metal by about 8 meV per Sr atom), ferromagnetic fcc Ni and α-Ga.", "Our list of phases has no other structure of this formula, so none was compared."], "structure": {"cell": {"a": 7.875, "c": 3.917}, "sites": [["Sr", "1a", 0, 0, 0], ["Ni", "2c", "1/3", "2/3", 0], ["Ga", "3f", 0.5, 0, 0], ["Ga", "6m", 0.208, 0.416, 0.5]], "relaxed_in": "r²SCAN", "before_relaxation": {"source": "a calculated one from the Alexandria database", "space_group": "P6/mmm", "cell": {"a": 8.012, "c": 3.944}, "sites": [["Sr", "1a", 0, 0, 0], ["Ni", "2c", "1/3", "2/3", 0], ["Ga", "3f", 0.5, 0, 0], ["Ga", "6m", 0.2075, 0.415, 0.5]]}}, "values": {"formation_energy_eV_per_atom": -0.301, "energy_above_hull_meV_per_atom": 86, "cohesive_energy_eV_per_atom": 3.36, "band_gap_eV": 0.0, "states_at_fermi_level_per_eV_per_atom": 0.34, "unenhanced_sommerfeld_coefficient_mJ_per_K2_per_mol_of_atoms": 0.8, "density_g_per_cm3": 6.57, "volume_Å3_per_atom": 17.53, "magnetic_order": "none", "dimensions_of_bonding": 3, "is_polar": false, "nearest_neighbours_Å": {"Ni–Ga": 2.27, "Sr–Ga": 3.45}, "neighbours": {"Sr": "12 Ga at 3.45 Å and 2 Sr at 3.92 Å", "Ni": "9 Ga (3 at 2.27 and 6 at 2.60 Å)", "Ga1": "2 Ni at 2.27 Å (180° apart) and 8 Ga at 2.84 Å", "Ga2": "2 Ni at 2.60 Å, 8 Ga (6 at 2.84 and 2 at 2.96 Å) and 2 Sr at 3.45 Å"}, "shortest_distances_of_other_pairs_Å": {"Ni–Ni": 3.92}, "lowest_mixture_of_other_formulas": [{"formula": "Ni3Ga7", "space_group": "R-3m", "share_of_atoms": 0.556, "formation_energy_eV_per_atom": -0.337, "structure_is_from": "our own calculations"}, {"formula": "SrGa4", "space_group": "I4/mmm", "share_of_atoms": 0.417, "formation_energy_eV_per_atom": -0.479, "structure_is_from": "the Materials Project"}, {"formula": "Ga", "share_of_atoms": 0.028}], "energy_above_that_mixture_meV_per_atom": 86}, "notes_on_the_results": {"notes": ["No lower state came from starting with parallel or opposed spins."]}, "run_times": {"relaxation_and_ground_state": ["The learned potential PET-OMat, first guess at the structure, which DFT may not use (12 atoms): 11 s on 4 vCPUs (Intel Xeon).", "r²SCAN single point, 9 runs (12 atoms): from 12 s (54 k-points, spin-polarised) to 43 s (225 k-points, spin-polarised, light settings) on 4 vCPUs (Intel Xeon), summing to 3.5 min.", "r²SCAN single point, 3 runs (24 atoms, spin-polarised, light settings): from 9 s (5×5×5 k-mesh) to 20 s (162 k-points) on 16 vCPUs (AMD EPYC), summing to 39 s.", "r²SCAN relaxation (12 atoms, 250 k-points, 6 steps): 9 s on 16 vCPUs (AMD EPYC).", "r²SCAN single point with band energies (12 atoms, 250 k-points, bands at 128 k-points): 9 s on 16 vCPUs (AMD EPYC).", "Together these used 30 vCPU-minutes."]}}